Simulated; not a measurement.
{"formula": "Hf2ZrNi2Pd2Sb4", "space_group": "Pm", "property": "Mössbauer parameters", "of": {"nucleus": "121Sb"}, "method": {"name": "r²SCAN", "program": "dft", "known_error": "In our tests its isomer shifts missed 16 measured ones by 0.5 mm/s on average, and its quadrupole couplings missed 83 measured ones of various elements, three of them Sb's, by 10% in the median."}, "notes": ["The parameters are for atoms at rest. Velocities are for the γ ray of 37.13 keV. The coupling is eQVzz, for the ground level's tabulated quadrupole moment Q of −543 mb (Stone, IAEA, INDC(NDS)-0833, 2021). A site's number counts its element's sites in the structure's order.", "The isomer shift is against InSb, from the density at the nucleus by a straight line that is fitted to the measured shifts of 16 sites. In our tests that line put InSb itself at +0.47 mm/s, and not at zero. How well it ranks similar crystals hasn't been tested.", "Spin–orbit coupling is left out, which can move the gradients at and beside Hf and Sb. In our tests it moved some heavy elements' by next to nothing, and Bi's in Bi₂Se₃ by over half.", "Where the asymmetry is near 1, the signs and Vzz's axis say little."], "structure": {"cell": {"a": 6.9, "b": 4.128, "c": 7.653, "beta": 90.14}, "sites": [["Hf", "1a", 0, 0, 0], ["Hf", "1b", 0.4585, 0.5, 0.5005], ["Zr", "1a", 0.526, 0, 0.085], ["Ni", "1a", 0.596, 0, 0.7322], ["Ni", "1b", 0.3832, 0.5, 0.8486], ["Pd", "1a", 0.1381, 0, 0.3623], ["Pd", "1b", 0.8316, 0.5, 0.2207], ["Sb", "1a", 0.2232, 0, 0.6961], ["Sb", "1a", 0.7455, 0, 0.4274], ["Sb", "1b", 0.2426, 0.5, 0.1631], ["Sb", "1b", 0.752, 0.5, 0.8639]], "relaxed_in": "r²SCAN", "starting_structure": "a calculated one from the Open Quantum Materials Database"}, "values": {"sites": {"Sb1": {"isomer_shift_mm_per_s": 1.63, "quadrupole_coupling_mm_per_s": 8.85, "Vzz_1e21_V_per_m2": -20.2, "asymmetry": 0.6, "Vzz_axis": "towards a neighbouring Hf"}, "Sb2": {"isomer_shift_mm_per_s": 1.88, "quadrupole_coupling_mm_per_s": 1.99, "Vzz_1e21_V_per_m2": -4.54, "asymmetry": 0.81, "Vzz_axis": "along b"}, "Sb3": {"isomer_shift_mm_per_s": 2.54, "quadrupole_coupling_mm_per_s": -4.15, "Vzz_1e21_V_per_m2": 9.48, "asymmetry": 0.39, "Vzz_axis": "at 23° to its shortest bond (to Ni)"}, "Sb4": {"isomer_shift_mm_per_s": 1.75, "quadrupole_coupling_mm_per_s": -8.22, "Vzz_1e21_V_per_m2": 18.8, "asymmetry": 0.0, "Vzz_axis": "towards a neighbouring Pd"}}, "mean_isomer_shift_mm_per_s": 1.95}, "ground_state": {"method": "r²SCAN", "program": "dft", "energy_above_hull_meV_per_atom": 130, "magnetic_order": "none"}, "notes_on_the_results": {"notes": ["By Löwdin's projections, Sb1's valence shell holds 1.56 s and 3.70 p electrons, of which the p orbital along the axis of Vzz holds 1.32 electrons, and the two across it 1.19 each on average; Sb3's valence shell holds 1.47 s and 3.78 p electrons, of which the p orbital along the axis of Vzz holds 1.23 electrons, and the two across it 1.28 each on average; Sb4's valence shell holds 1.53 s and 3.66 p electrons, of which the p orbital along the axis of Vzz holds 1.13 electrons, and the two across it 1.26 each on average. These counts move charge from anions to cations, so they compare only between sites with like neighbours, and to about 0.03 electron. In our tests an imbalance of under 0.2 electron followed the gradient poorly. In a few test crystals an s electron was worth about −19 mm/s of shift, and a p electron +1."]}, "run_times": {"this_property": ["r²SCAN single point with electric field gradients, 2 runs (11 atoms): 35 s (384 k-points) and 68 s (910 k-points) on 16 vCPUs (AMD EPYC).", "r²SCAN single point (11 atoms, 384 k-points): 47 s on 16 vCPUs (AMD EPYC).", "Together these used 40 vCPU-minutes."]}}